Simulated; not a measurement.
{"formula": "Hf2TaPd", "space_group": "P4/mmm", "property": "optical response and colour of a metal", "method": {"name": "r²SCAN", "program": "dft", "known_error": "In our tests on 21 metals, its reflectance near 633 nm missed the measured one by 4 percentage points in the median, but by 19 to 28 in copper, TiN and AuAl₂, and in an earlier test by 38 in VN."}, "notes": ["The spectrum is that of independent particles, without local fields or spin–orbit coupling. The free electrons' damping isn't calculated, but taken as 0.1 eV. The transitions between bands are smeared by 0.1 eV, and their lifetimes, which would smooth peaks and dips, are left out.", "A reflectance is a flat surface's at normal incidence, and the colour is that of its mirror reflection in daylight. They and ε are means over polarisations. The film is free-standing and has that mean ε, and the sunlight is AM1.5G. The sphere is far smaller than the wavelength, and a value for a range is a mean over photon energy.", "The lowest plasmon is taken as the first energy at which ε₁ rises through zero with an ε₂ under 2, or under 5 if that zero is sharp. The strongest peak of energy loss can lie far higher. Over 8 eV ε₁ often grazes zero, so the plasmon can be many eV wide, and another zero could have counted. Its energy hasn't been tested against measurement."], "values": {"unscreened_plasma_energy_of_free_electrons_eV": 5.17, "least_unscreened_plasma_energy_over_polarisations_eV": 3.66, "polarisation_of_plasmon_and_onset": "across c", "lowest_plasmon_eV": 18.62, "interband_onset_eV": null, "reflectance_percent": {"450 nm": 52, "550 nm": 63, "633 nm": 64, "650 nm": 65}, "permittivity_at_633_nm": {"ε1": -9.8, "ε2": 20}, "interband_ε2": {"0.5 eV": 54, "0.75 eV": 57, "1 eV": 41, "1.25 eV": 35, "1.5 eV": 36, "2 eV": 19, "3 eV": 9.4, "5 eV": 11}, "plasmonic_quality_−ε1/ε2_at_633_nm": 0.48, "colour_CIELAB": {"L*": 83, "a*": -2, "b*": 9, "C*": 9}, "sunlight_absorbed_by_an_opaque_piece_percent": 36, "daylight_through_a_10_nm_film_percent": 24, "width_of_hyperbolic_range_eV": 0.0, "absorption_of_a_small_sphere_in_water_um2_per_um3": {"400 to 700 nm": 19, "700 to 1350 nm": 4.0}, "mean_interband_ε2_from_800_to_2500_nm": 44}, "structure": {"cell": {"a": 3.248, "c": 7.177}, "sites": [["Hf", "2g", 0, 0, 0.2574], ["Ta", "1c", 0.5, 0.5, 0], ["Pd", "1d", 0.5, 0.5, 0.5]], "relaxed_in": "r²SCAN", "starting_structure": "a calculated one from the Alexandria database"}, "ground_state": {"method": "r²SCAN", "program": "dft", "energy_above_hull_meV_per_atom": 56, "magnetic_order": "none"}, "notes_on_the_results": {"notes": ["The free electrons' plasma energy is 5.17 eV (5.8 across c and 3.7 along c). The plasmon is given for light polarised across c, where the crystal conducts best. That polarisation's ε₁ first rises through zero at 3.27 eV, but with an ε₂ of 7.9 that is too damped to count as a plasmon. The lowest zero that is sharp, or has little loss, is the plasmon at 18.62 eV.", "Up to 8 eV, the mean ε₂ of the transitions between bands has local peaks of 62 at 0.6 eV and 12 at 4.7 eV. For light polarised across c, the ε₂ of the transitions between bands is already over 1 at 0.3 eV, the lowest energy that is looked at, so no onset is given. A clear window, in which it stays under 1 just above the plasmon, is looked for only where the plasmon lies under 5 eV.", "At 633 nm, by axis, ε is −16 + 21i across c and 1.9 + 18i along c. Depending on the polarisation, it reflects 71% across c and 51% along c, a contrast of 20 points.", "The absorption of a small sphere of it in water has no strong, clear peak between 0.5 and 5 eV, but rises to 47 μm² per μm³ by 5 eV. The sphere's plasmon needs ε₁ near −3.5 and a small ε₂.", "From 4.09 eV to 4.74 eV, ε₁ is negative for one polarisation and positive for another, and that is the widest of several such stretches. But to count as hyperbolic it has to be larger in size than ε₂ in both, and no such range is 0.05 eV wide. Within that stretch it comes nearest at 4.40 eV, where ε is 2.2 + 11i across c and −1.5 + 12i along c."]}, "run_times": {"this_property": ["r²SCAN single point with independent-particle optics (4 atoms, 768 k-points, 192-point k-mesh for the optics, 86 bands, k·p interpolation between the k-points): 37 s on 4 vCPUs (AMD EPYC)."]}}